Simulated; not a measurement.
{"formula": "CsPbNpTe3", "space_group": "P2_1/m", "property": "effective masses", "method": {"name": "r²SCAN+rVV10 without spin–orbit coupling or phonons, as the bare bands' conductivity masses, averaged over each edge's carriers at 300 K", "program": "The DFT code and BoltzTraP2 26.3.1", "known_error": "We have no test on magnets or on f bands, whose masses depend strongly on the functional."}, "notes": ["A carrier's mass is the harmonic mean over directions.", "The distance to the next band is the least at one k-point, among the states within 0.1 eV of the edge.", "A density-of-states mass is that of one band with both spins which would hold as many carriers.", "The moments are held in their order, which a real crystal may have lost at 300 K. Another order, even of nearly the same energy, can halve or double a heavy mass.", "Values are capped at 50 mₑ. A heavier mass is only rough, and the interpolation's noise can make it far too light.", "In reality an actinide's 5f bands are much changed by spin–orbit coupling and by correlation, which are left out, so the figures for any edge that is made of them are only a rough guide.", "Coordinates of k are in the reciprocal axes of the conventional cell.", "The remaining notes are on the crystal's structure and ground state.", "A partly filled 5f shell has several states in r²SCAN, and a calculation can end in one that is up to 0.1 eV per atom above the lowest, with another gap and another ranking of the magnetic orders.", "The ground state's moments on neptunium are the spins alone, without the orbital moments that spin–orbit coupling brings. The real moments on neptunium, and their order, may be quite different, or they may vanish.", "Without spin–orbit coupling, the gap in r²SCAN+rVV10 of a compound of Pb, Bi or Po can be far wider than the real one, as it is in PbTe and Bi₂Te₃.", "With spin–orbit coupling a gap in r²SCAN+rVV10 is usually too narrow, so it needn't be nearer the real one than the gap without.", "r²SCAN+rVV10 can choose the wrong magnetic order, or give one to a crystal that really has none."], "caution": "Some of these results are doubtful; see the notes after them.", "structure": {"cell": {"a": 9.829, "b": 4.555, "c": 12.105, "beta": 110.46}, "sites": [["Cs", "2e", 0.2195, 0.25, 0.2622], ["Pb", "2e", 0.1378, 0.25, 0.5508], ["Np", "2e", 0.6365, 0.25, 0.1593], ["Te", "2e", 0.1226, 0.25, 0.7892], ["Te", "2e", 0.5985, 0.25, 0.8923], ["Te", "2e", 0.6501, 0.25, 0.4289]], "relaxed_in": "r²SCAN+rVV10", "starting_structure": "a calculated one from the Alexandria database"}, "values": {"electron_mass_mₑ": 0.36, "electron_masses_by_direction_mₑ": {"along b": 0.14, "along a": 0.81, "normal to the ab plane": 12}, "electron_density_of_states_mass_mₑ": 0.77, "effective_density_of_conduction_states_at_300_K_per_cm3": 1.7e+19, "conduction_bottom_at": "near k = (0.04, 0, 0.2)", "distance_to_the_next_conduction_band_of_its_spin_eV": 0.66, "distance_to_the_conduction_bottom_of_the_other_spin_eV": 0.03, "hole_mass_mₑ": 0.83, "hole_masses_by_direction_mₑ": {"along b": 0.28, "at 2° from a": 22, "at 2° from the normal to the ab plane": "over 50"}, "hole_density_of_states_mass_mₑ": 2.2, "effective_density_of_valence_states_at_300_K_per_cm3": 8.4e+19, "valence_top_at": "Γ", "distance_to_the_next_valence_band_of_its_spin_eV": 0.0, "distance_to_the_valence_top_of_the_other_spin_eV": 0.91}, "ground_state": {"method": "r²SCAN+rVV10", "program": "dft", "energy_above_hull_meV_per_atom": 30, "magnetic_order": "ferromagnetic", "kind_of_order_is_decided_in_this_method": false}, "notes_on_the_results": {"notes": ["Spin–orbit coupling, which is left out, takes much of r²SCAN+rVV10's gap, so the real masses may be far from these, and even several times lighter.", "Holes, whose edge lies at Γ: 0.28 mₑ along b, 22.3 at 2° from a and 66 at 2° from the normal to the ab plane, with a harmonic mean of 0.83. Their density-of-states mass, that of one band with both spins which would hold as many carriers as all their valleys do, is 2.24 mₑ. At the edge's own wavevector, the next band of its spin lies 0.03 eV lower. Among the states within 0.1 eV of the edge, that vertical distance falls to zero. The other spin's edge lies about 0.91 eV lower.", "HSE06 puts the conduction bottom at zone-boundary point k = (0, 0, 0.5), so the electrons' masses may differ from these.", "The gap of these bands, 0.33 eV, is well under HSE06's, 0.89, so a light band's mass is probably too light.", "The remaining notes are on the crystal's structure and ground state.", "The magnetic order is undecided, since an order that lay near or below parallel spins in rougher runs has no final run on this structure."]}, "run_times": {"this_property": ["r²SCAN+rVV10 single point with band energies, 7 runs (12 atoms, 84 k-points, spin-polarised): from 12 min (bands at 1 k-point) to 52 min (bands at 263 k-points) on 16 vCPUs, summing to 3.4 h.", "BoltzTraP2, band interpolation and Boltzmann transport (12 atoms, 5 bands, 511 irreducible k-points): 30 s on 4 vCPUs (AMD EPYC).", "Together these used 55 vCPU-hours."]}}